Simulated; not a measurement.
{"formula": "MgCd2WO6", "space_group": "P2_1/c", "property": "effective masses", "method": {"name": "r²SCAN without spin–orbit coupling or phonons, as the bare bands' conductivity masses, averaged over each edge's carriers at 300 K", "program": "The DFT code and BoltzTraP2 26.3.1", "known_error": "We have no test on bands as narrow as its holes', whose masses depend strongly on the functional, and whose real carriers often hop as small polarons, while in our tests the electrons' masses of 12 semiconductors were 8% off HSE06's."}, "notes": ["A carrier's mass is the harmonic mean over directions.", "The distance to the next band is the least at one k-point, among the states within 0.1 eV of the edge.", "Spin–orbit coupling on its heavy atoms can change the masses markedly.", "Coordinates of k are in the reciprocal axes of the conventional cell.", "The remaining notes are on the crystal's structure and ground state.", "In a wide-gap oxide of Ti, V, Nb, Ta, Mo or W, the gap in r²SCAN is typically 0 to 15% below the measured edge of absorption, by our tests."], "values": {"electron_mass_mₑ": 0.99, "electron_masses_by_direction_mₑ": {"at 2° from c": 0.75, "at 2° from the normal to the bc plane": 1.0, "along b": 1.4}, "electron_density_of_states_mass_mₑ": 1.1, "effective_density_of_conduction_states_at_300_K_per_cm3": 2.7e+19, "conduction_bottom_at": "zone-boundary point k = (0.5, 0, 0)", "distance_to_the_next_conduction_band_eV": 0.0, "hole_mass_mₑ": 3.7, "hole_masses_by_direction_mₑ": {"at 4° from a": 3.1, "along b": 3.5, "at 4° from the normal to the ab plane": 4.8}, "hole_density_of_states_mass_mₑ": 3.9, "effective_density_of_valence_states_at_300_K_per_cm3": 1.9e+20, "valence_top_at": "Γ", "distance_to_the_next_valence_band_eV": 0.01}, "structure": {"cell": {"a": 5.359, "b": 5.498, "c": 9.399, "beta": 124.66}, "sites": [["Mg", "2a", 0, 0, 0], ["Cd", "4e", 0.2606, 0.0446, 0.7504], ["W", "2d", 0.5, 0, 0.5], ["O", "4e", 0.1608, 0.0379, 0.2607], ["O", "4e", 0.2572, 0.6905, 0.0488], ["O", "4e", 0.372, 0.2101, 0.0565]], "relaxed_in": "r²SCAN", "starting_structure": "a calculated one from the Alexandria database"}, "ground_state": {"method": "r²SCAN", "program": "dft", "energy_above_hull_meV_per_atom": 13, "magnetic_order": "none"}, "run_times": {"this_property": ["r²SCAN single point with band energies, 5 runs (20 atoms, 36 k-points): from 9 s (bands at 74 k-points) to 19 s (bands at 320 k-points) on 16 vCPUs (Intel Xeon), summing to 80 s.", "r²SCAN single point with band energies (20 atoms, 36 k-points, bands at 22 k-points): 22 s on 4 vCPUs (Intel Xeon).", "BoltzTraP2, band interpolation and Boltzmann transport (20 atoms, 10 bands, 609 irreducible k-points): 31 s on 4 vCPUs (Intel Xeon).", "Together these used 25 vCPU-minutes."]}}